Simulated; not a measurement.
{"formula": "Y9In3N2", "space_group": "P-3m1", "property": "phonon spectrum", "method": {"name": "harmonic phonons by finite displacements in r²SCAN", "program": "The DFT code for the forces and phonopy 4.13 for the interpolation, with our own scripts for the force constants and sums", "known_error": "In our tests on crystals that r²SCAN makes magnetic metals, the highest optical frequency at Γ, without any longitudinal shift, was typically 4% from the measured one and at worst 19% (12 crystals), but it gave a stable ferromagnet (hcp Co) a large imaginary mode in two programs."}, "notes": ["The force constants are from frozen waves at 4 distinct wavevectors, on a superlattice that is at least 13 Å across.", "The electrons are smeared by 0.15 eV, which weakens any anomaly that comes from the Fermi surface.", "The sums over the modes are given whether or not the crystal survives to each temperature, and leave out anharmonicity, thermal expansion, the electrons' part and the spins' part.", "The k-points can move a metal's low modes far: in our tests a denser mesh raised one by half in one metal, and made a large imaginary one real in another.", "The spectrum is that of this magnetic state, and weak moments that the real metal lacks could hide an instability.", "An instability that the Fermi surface causes between the calculated wavevectors could be missed, as could a weak one to a uniform strain.", "The Debye temperature is that of a Debye spectrum with the same mean frequency, and can lie far from the usual one, which rests on the sound waves.", "The dispersion's lines are in the reciprocal axes of the conventional cell, and run from Γ up to the wave that doubles the primitive cell. A point with * is interpolated, which is least sure for the lowest branches, and can make a real mode imaginary."], "caution": "The crystal's structure or ground state is in some doubt; see the notes after the results.", "structure": {"cell": {"a": 6.845, "c": 8.401}, "sites": [["Y", "3e", 0.5, 0, 0], ["Y", "6i", 0.1703, 0.8297, 0.3288], ["In", "1a", 0, 0, 0], ["In", "2d", "1/3", "2/3", 0.6656], ["N", "2d", "1/3", "2/3", 0.1629]], "relaxed_in": "r²SCAN", "starting_structure": "a calculated one from the Alexandria database"}, "values": {"has_imaginary_modes": false, "highest_frequency_cm-1": 396, "optical_frequencies_at_gamma_cm-1": [70, 70, 72, 72, 80, 83, 96, 96, 98, 98, 101, 102, 107, 107, 107, 124, 124, 126, 126, 131, 141, 147, 147, 148, 148, 148, 150, 150, 186, 187, 187, 196, 233, 378, 378, 380, 382, 384, 384], "frequencies_at_zone_boundary_cm-1": {"A": [41, 41, 58, 58, 60, 61, 61, 82, 90, 97, 97, 97, 104, 104, 105, 105, 109, 110, 117, 120, 120, 122, 128, 128, 142, 142, 156, 156, 156, 157, 157, 181, 181, 185, 194, 236, 373, 376, 376, 382, 382, 385], "M": [58, 60, 62, 70, 75, 86, 86, 94, 98, 98, 99, 101, 103, 103, 104, 104, 111, 113, 115, 116, 116, 120, 125, 132, 132, 136, 139, 145, 147, 158, 159, 162, 170, 174, 202, 217, 355, 366, 373, 384, 390, 396], "L": [63, 68, 68, 76, 84, 84, 84, 86, 91, 93, 95, 95, 96, 102, 104, 104, 104, 106, 108, 118, 119, 124, 126, 131, 133, 136, 145, 149, 151, 155, 156, 158, 175, 176, 202, 218, 350, 364, 370, 373, 384, 385]}, "dispersion_cm-1": {"(ζ, 0, 0)": {"ζ = 0": [0, 0, 0, 70, 70, 72, 72, 80, 83, 95, 95, 98, 98, 101, 102, 107, 107, 107, 124, 124, 126, 126, 131, 141, 147, 147, 148, 148, 148, 150, 150, 186, 187, 187, 196, 233, 378, 378, 380, 382, 384, 384], "ζ = 1/4*": [36, 38, 62, 63, 71, 79, 82, 84, 88, 93, 95, 97, 102, 102, 104, 107, 108, 109, 119, 123, 125, 127, 129, 131, 140, 144, 145, 145, 148, 151, 152, 177, 181, 183, 196, 227, 364, 371, 375, 384, 388, 392], "ζ = 1/2": [58, 60, 62, 70, 75, 86, 86, 94, 98, 98, 99, 101, 103, 103, 104, 104, 111, 113, 115, 116, 116, 120, 125, 132, 132, 136, 139, 145, 147, 158, 159, 162, 170, 174, 202, 217, 355, 366, 373, 384, 390, 396]}, "(ζ, ζ, 0)": {"ζ = 0": [0, 0, 0, 70, 70, 72, 72, 80, 83, 95, 95, 98, 98, 101, 102, 107, 107, 107, 124, 124, 126, 126, 131, 141, 147, 147, 148, 148, 148, 150, 150, 186, 187, 187, 196, 233, 378, 378, 380, 382, 384, 384], "ζ = 1/3*": [64, 64, 64, 82, 82, 85, 88, 88, 89, 92, 97, 97, 108, 108, 108, 111, 111, 111, 115, 115, 117, 118, 118, 125, 136, 136, 138, 147, 153, 153, 164, 164, 167, 168, 208, 208, 360, 360, 367, 386, 394, 394], "ζ = 1/2": [58, 60, 62, 70, 75, 86, 86, 94, 98, 98, 99, 101, 103, 103, 104, 104, 111, 113, 115, 116, 116, 120, 125, 132, 132, 136, 139, 145, 147, 158, 159, 162, 170, 174, 202, 217, 355, 366, 373, 384, 390, 396]}, "(0, 0, ζ)": {"ζ = 0": [0, 0, 0, 70, 70, 72, 72, 80, 83, 95, 95, 98, 98, 101, 102, 107, 107, 107, 124, 124, 126, 126, 131, 141, 147, 147, 148, 148, 148, 150, 150, 186, 187, 187, 196, 233, 378, 378, 380, 382, 384, 384], "ζ = 1/4*": [25, 25, 47, 65, 65, 67, 67, 67, 97, 97, 98, 99, 99, 99, 102, 107, 107, 108, 121, 121, 128, 128, 128, 128, 143, 143, 151, 151, 154, 154, 154, 184, 184, 186, 195, 235, 376, 377, 377, 383, 383, 384], "ζ = 1/2": [41, 41, 58, 58, 60, 61, 61, 82, 90, 97, 97, 97, 104, 104, 105, 105, 109, 110, 117, 120, 120, 122, 128, 128, 142, 142, 156, 156, 156, 157, 157, 181, 181, 185, 194, 236, 373, 376, 376, 382, 382, 385]}}, "density_of_states": {"bin_width_cm-1": 20, "percent_of_modes": [0, 1, 2, 10, 17, 18, 12, 13, 6, 3, 2, 1, 0, 0, 0, 0, 0, 2, 7, 6]}, "mean_frequency_cm-1": 155, "mean_frequency_by_element_cm-1": {"Y": 128, "In": 97, "N": 366}, "debye_temperature_of_the_mean_frequency_K": 298, "widest_gap_cm-1": 113, "branch_groups": [{"branches": 36, "range_cm-1": [0, 236], "kinetic_energy_percent": {"Y": 74, "In": 25}}, {"branches": 6, "range_cm-1": [349, 396], "kinetic_energy_percent": {"N": 96}}], "zero_point_energy_meV_per_atom": 28.9, "vibrational_free_energy_meV_per_atom": {"50 K": 28, "100 K": 23, "200 K": 1, "298 K": -32, "600 K": -176, "1000 K": -426}, "vibrational_entropy_J_per_K_mol_atoms": {"50 K": 4.5, "100 K": 13.9, "200 K": 27.6, "298 K": 36.7, "600 K": 53.6, "1000 K": 66.2}, "isochoric_heat_capacity_J_per_K_mol_atoms": {"50 K": 9.4, "100 K": 17.2, "200 K": 22.0, "298 K": 23.5, "600 K": 24.6, "1000 K": 24.8}, "isochoric_specific_heat_at_298_K_J_per_g_K": 0.28, "mean_on_site_force_constant_N_per_m": {"Y": 98, "In": 67, "N": 113}, "rms_displacement_along_one_axis_at_298_K_Å": {"Y": 0.09, "In": 0.09, "N": 0.083}, "rms_displacement_along_one_axis_at_0_K_Å": {"Y": 0.041, "In": 0.04, "N": 0.059}, "rms_displacement_by_axis_at_298_K_Å": {"Y": {"c": 0.091, "perpendicular to c": 0.09}, "In": {"c": 0.09, "perpendicular to c": 0.09}, "N": {"c": 0.084, "perpendicular to c": 0.082}}}, "ground_state": {"method": "r²SCAN", "program": "dft", "energy_above_hull_meV_per_atom": 41, "magnetic_order": "ferromagnetic"}, "notes_on_the_results": {"notes": ["The zone's boundary is listed only where a wave doubles the cell. The softest mode there has 73% of its kinetic energy on Y and 24% on In, and moves the atoms mostly perpendicular to c.", "The forces are those of its calculated ferromagnetic order at 0 K.", "The remaining notes are on the crystal's structure and ground state.", "DFT often gives a metal weak moments that the real one lacks, so this one's may not be real."]}, "run_times": {"this_property": ["r²SCAN single point, 48 runs (spin-polarised): from 34 s (14 atoms, 144 k-points) to 7.6 min (28 atoms, 72 k-points) on 16 vCPUs, summing to 3.9 h.", "phonopy, phonon spectrum and thermal properties from given force constants (14 atoms): 2 s on 4 vCPUs (AMD EPYC).", "phonopy, phonon density of states from given force constants (14 atoms): 2 s on 4 vCPUs (AMD EPYC).", "phonopy, phonon dispersion from given force constants (14 atoms): 1 s on 4 vCPUs (AMD EPYC).", "Together these used 62 vCPU-hours."]}}